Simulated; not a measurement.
{"formula": "LaCoZnGa2", "space_group": "P4/mmm", "property": "orbital make-up of the electronic states", "method": {"name": "r²SCAN, with Löwdin's projections of the states", "program": "our DFT code", "known_error": "In our tests on 61 crystals, our DFT code and VASP agreed within 0.05 eV on a centre and 1 point on a share nine times in ten, but another choice of orbitals often changes a share by 10 to 60% of itself, and typically moves a centre by 0.1 eV, or by 0.3 for an early metal's d and 0.7 for a metal's p."}, "notes": ["Our DFT code projects the states on free atoms' orbitals, made orthogonal by Löwdin's method, and our own script averages over energy, so counts and shares are approximate.", "A shell's centre is the mean energy of the middle 80% of its filled states, over all its element's atoms, and its marks are the means around their 10% and 90% points. Its count includes its share of the bonds, so a formally empty shell has one too.", "In our tests against measurement (in arXiv:1505.05245 and arXiv:2007.11150), r²SCAN put the d states of Zn and Cd 1.6 to 3.2 eV too high.", "Energies are from the Fermi level, and states are counted down to −12 eV, or −17 for La 5d, Zn 3d, Ga 4s and Ga 4p. A shell may have gaps between its marks, so its centre is a mean and needn't be a level. Weight in a distant band can pull a mark far out, and the centre too.", "Densities of states are of both spins, and are converged to about 5%, except beside narrow peaks and in dips. Those at the Fermi level are averaged over about 0.1 eV, so beside a steep edge they take in its tail.", "The rest of the states lies in shells that aren't named, such as most elements' outer s, or in no orbital, as between the atoms. Most metals' empty p shells aren't projected on, so their neighbours' counts and shares take in part of that weight.", "The d shell of La is wide enough to take in part of the neighbours' states, so its weight in the filled states and at the Fermi level can be too high.", "The f shell of La is empty in the free atom, so its count is mixed in from other states, and its weight in the filled states and at the Fermi level depends much on the projection.", "The remaining notes are on the crystal's structure and ground state.", "r²SCAN puts the magnetic metals Cr, Fe and Co too low in energy beside many of their compounds, so one that has been made can seem unstable, most of all where that element is among its competing phases."], "caution": "The crystal's structure or ground state is in some doubt; see the notes after the results.", "values": {"filled_shells": {"La 5d": {"electrons_per_atom": 2.5, "centre_eV": -2.49, "lower_mark_eV": -6.6, "upper_mark_eV": -0.5}, "La 4f": {"electrons_per_atom": 0.1, "centre_eV": -1.93, "lower_mark_eV": -5.3, "upper_mark_eV": -0.4}, "Co 3d": {"electrons_per_atom": 8.0, "centre_eV": -2.31, "lower_mark_eV": -3.6, "upper_mark_eV": -1.0}, "Zn 3d": {"electrons_per_atom": 9.9, "centre_eV": -7.41, "lower_mark_eV": -7.6, "upper_mark_eV": -7.2}, "Ga 4s": {"electrons_per_atom": 1.2, "centre_eV": -6.52, "lower_mark_eV": -8.6, "upper_mark_eV": -4.0}, "Ga 4p": {"electrons_per_atom": 2.2, "centre_eV": -2.93, "lower_mark_eV": -6.6, "upper_mark_eV": -1.0}}, "states_at_the_fermi_level_per_eV_per_atom": 0.16, "mean_states_per_eV_per_atom_in_ranges_from_the_fermi_level": {"−1.5 to 0 eV": 0.48, "−0.3 to 0 eV": 0.19, "0 to 0.3 eV": 0.33, "0 to 1.5 eV": 0.72}, "shares_at_the_fermi_level_percent": {"La 5d": 30, "Ga 4p": 30, "Co 3d": 29, "La 4f": 4, "Ga 4s": 1, "the rest": 6}, "states_at_the_fermi_level_per_eV_per_atom_of_its_element": {"La 5d": 0.24, "La 4f": 0.029, "Co 3d": 0.23, "Zn 3d": 0.004, "Ga 4s": 0.002, "Ga 4p": 0.12}}, "structure": {"cell": {"a": 4.554, "c": 4.626}, "sites": [["La", "1a", 0, 0, 0], ["Co", "1d", 0.5, 0.5, 0.5], ["Zn", "1c", 0.5, 0.5, 0], ["Ga", "2e", 0, 0.5, 0.5]], "relaxed_in": "r²SCAN", "starting_structure": "a calculated one from the Alexandria database"}, "ground_state": {"method": "r²SCAN", "program": "our DFT code", "energy_above_hull_meV_per_atom": 127, "magnetic_order": "antiferromagnetic"}, "notes_on_the_results": {"notes": ["Within 1.5 eV of the Fermi level the density of states, per eV and atom and averaged over about 0.1 eV, is highest (1.31) at the upper end of that range. Within 1.5 eV of the Fermi level it is lowest (0.15) at +0.05 eV.", "The remaining notes are on the crystal's structure and ground state.", "Only some starts reach its moments, and DFT often gives such a metal moments that the real one lacks, so this one's may not be real."]}, "run_times": {"this_property": ["Our DFT code, r²SCAN single point with density of states, 2 runs (10 atoms, 256 k-points, 1,575-point k-mesh for the density of states, spin-polarised): 24 to 31 s each on 16 vCPUs (AMD EPYC)."]}}